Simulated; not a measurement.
{"formula": "MnO2", "space_group": "Pbcn", "property": "magnetic ordering temperature, exchange couplings and magnons", "method": {"name": "r²SCAN+U (U = 1.7 eV on Mn) fit to collinear orders' energies, with a classical Monte Carlo", "program": "The DFT code and UppASD 6.0.2", "known_error": "On oxides and fluorides with a U it was mostly too low, and came within a quarter of the measured ordering temperature for 7 of 9 in our first test but only 1 of 11 in a second, where it gave 0.1 to 2 times the measured one, and it was far too high for a ferromagnetic iodide."}, "notes": ["These values belong to the calculated collinear order, which may well not be the real one, and another order would have others.", "The couplings are from the energies of collinear orders, with the relaxed crystal held. 25 runs were made, in cells of up to 24 atoms. The k-meshes have 48 to 96 points.", "The model leaves out anisotropy, which can hold a collinear order against a small gain.", "The Curie–Weiss temperature is much rougher than an ordering temperature, and can have the wrong sign where couplings compete.", "A coupling's neighbours are the number of such pairs that an atom of its first site has, on average.", "With the same couplings, quantum spins S would have mean-field and Curie–Weiss temperatures (S + 1)/S times as large as these classical ones.", "With a U the couplings and magnons may still be too strong. Classical spins order too low, which can hide that in the temperature.", "The remaining notes are on the crystal's structure and ground state.", "In our tests on oxides, the gap in r²SCAN with a U missed measured ones by 0.5 eV on average, and was about as often too wide as too narrow.", "r²SCAN+U can choose the wrong magnetic order, or give one to a crystal that really has none."], "caution": "Some of these results are doubtful; see the notes after them.", "structure": {"cell": {"a": 4.285, "b": 5.309, "c": 4.81}, "sites": [["Mn", "4c", 0, 0.1419, 0.25], ["O", "8d", 0.2336, 0.114, 0.5791]], "relaxed_in": "r²SCAN+U (U = 1.7 eV on Mn)", "starting_structure": "a calculated one from the Open Quantum Materials Database"}, "values": {"neel_temperature_K": null, "mean_field_temperature_K": null, "curie_weiss_temperature_K": -63, "model_keeps_the_order": false, "magnon_bandwidth_meV": null, "mean_spins_with_what_they_induce_μB": {"Mn": 3.0}, "chief_couplings": [{"pair": "Mn–Mn", "distance_Å": 2.84, "neighbours": 2, "spins": "parallel", "J_meV": 1.93}, {"pair": "Mn–Mn", "distance_Å": 3.42, "neighbours": 4, "spins": "opposed", "J_meV": -3.93}, {"pair": "Mn–Mn", "distance_Å": 3.42, "neighbours": 4, "spins": "opposed", "J_meV": -1.24}, {"pair": "Mn–Mn", "distance_Å": 4.28, "neighbours": 2, "spins": "parallel", "J_meV": -1.81}, {"pair": "Mn–Mn", "distance_Å": 4.5, "neighbours": 2, "spins": "parallel", "J_meV": 0.64}, {"pair": "Mn–Mn", "distance_Å": 4.81, "neighbours": 2, "spins": "parallel", "J_meV": 0.18}, {"pair": "Mn–Mn", "distance_Å": 5.26, "neighbours": 4, "spins": "opposed", "J_meV": 0.89}, {"pair": "Mn–Mn", "distance_Å": 5.31, "neighbours": 2, "spins": "parallel", "J_meV": -0.23}, {"pair": "Mn–Mn", "distance_Å": 5.9, "neighbours": 4, "spins": "opposed", "J_meV": 0.33}, {"pair": "Mn–Mn", "distance_Å": 6.21, "neighbours": 2, "spins": "parallel", "J_meV": -0.96}, {"pair": "Mn–Mn", "distance_Å": 6.44, "neighbours": 2, "spins": "parallel", "J_meV": -0.31}, {"pair": "Mn–Mn", "distance_Å": 6.82, "neighbours": 4, "spins": "parallel", "J_meV": 0.16}]}, "measured": ["Measured on MnO2 (phase not stated): Curie-Weiss temperature -480 K."], "ground_state": {"method": "r²SCAN+U", "program": "dft", "energy_above_hull_meV_per_atom": 18, "magnetic_order": "antiferromagnetic"}, "notes_on_the_results": {"notes": ["They are fitted to E = −Σ J e·e over pairs of unit vectors, so a positive J favours parallel spins. There are 14 couplings, out to 7.2 Å, which take in those of longer bonds. Of the couplings, 2 are too small to tell from none, and taken as none. The fit has no separate term for 6 bonds within that reach, the shortest at 5.14 Å, so their couplings are either missing or taken in by others. The fit misses the energies by 0.09 meV per spin, where those energies span 19 meV per spin.", "All of one atom's couplings add up to: Mn +15.4 meV. In such a sum each counts as positive where it favours this order. In the model, parallel spins lie 16 meV per spin above this order, with the structure held.", "Cooled in UppASD, the model ends in a spiral or canted state, 0.92 meV per spin below this order. That gain is 10.7% of the cooled state's energy. In that state the Mn–Mn pairs at 3.42 Å that are opposed in this order have a mean cosine of −0.69, and the Mn–Mn pairs at 5.26 Å that are opposed in this order have a mean cosine of +0.28.", "In a classical Monte Carlo (UppASD) the cooled state orders at 31 K, against 66 K in mean field. Since that state isn't the collinear order that was calculated, neither of its temperatures is given as a value.", "The remaining notes are on the crystal's structure and ground state.", "The crystal lies 18 meV per atom above another structure of this formula, a measured one (COD 1514234) in space group P4_2/mnm."]}, "run_times": {"this_property": ["r²SCAN+U single point, 22 runs (spin-polarised): from 17 s (12 atoms, 96 k-points) to 34 s (24 atoms, 48 k-points) on 4 vCPUs (Intel Xeon), summing to 9.9 min.", "r²SCAN+U single point, 3 runs (24 atoms, spin-polarised): from 8 s (48 k-points) to 14 s (4×4×4 k-mesh) on 16 vCPUs, summing to 34 s.", "UppASD, classical Heisenberg Monte Carlo temperature scan with the model's ground state (4 spins and 68 couplings per cell, supercells of some thousands of spins): 54 s on 16 vCPUs (AMD EPYC).", "Together these used 63 vCPU-minutes."]}}